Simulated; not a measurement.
{"formula": "ZrAl4C4", "space_group": "P-3m1", "property": "electric field gradients and quadrupole couplings", "method": {"name": "r²SCAN", "program": "dft", "known_error": "In our tests on 74 crystals, 83 quadrupole couplings of various elements lay typically 10% from the measured ones, and within 25% four times in five, though small ones can be far off."}, "notes": ["The gradients are for atoms at rest. Vzz is the tensor's principal value of largest size. A coupling is the size of eQVzz/h, for the isotope's tabulated quadrupole moment Q (Stone, IAEA, INDC(NDS)-0833, 2021). A site's number counts its element's sites in the structure's order."], "caution": "Some of these results are doubtful; see the notes after them.", "structure": {"cell": {"a": 3.34, "c": 21.992}, "sites": [["Zr", "2d", "1/3", "2/3", 0.0618], ["Al", "2c", 0, 0, 0.1662], ["Al", "2c", 0, 0, 0.3519], ["Al", "2d", "1/3", "2/3", 0.5452], ["Al", "2d", "1/3", "2/3", 0.7314], ["C", "1a", 0, 0, 0], ["C", "1b", 0, 0, 0.5], ["C", "2c", 0, 0, 0.2542], ["C", "2d", "1/3", "2/3", 0.6323], ["C", "2d", "1/3", "2/3", 0.8747]], "relaxed_in": "r²SCAN", "starting_structure": "a calculated one from the Materials Project"}, "values": {"sites": {"Zr": {"Vzz_1e21_V_per_m2": null}, "Al1": {"Vzz_1e21_V_per_m2": -3.26, "asymmetry": 0.0, "Vzz_axis": "along c (towards a neighbouring C)", "isotope": "27Al", "quadrupole_coupling_size_MHz": 11.5, "highest_NQR_line_MHz": 3.46}, "Al2": {"Vzz_1e21_V_per_m2": 4.29, "asymmetry": 0.0, "Vzz_axis": "along c (towards a neighbouring C)", "isotope": "27Al", "quadrupole_coupling_size_MHz": 15.2, "highest_NQR_line_MHz": 4.57}, "Al3": {"Vzz_1e21_V_per_m2": -4.02, "asymmetry": 0.0, "Vzz_axis": "along c (towards a neighbouring C)", "isotope": "27Al", "quadrupole_coupling_size_MHz": 14.2, "highest_NQR_line_MHz": 4.27}, "Al4": {"Vzz_1e21_V_per_m2": 4.82, "asymmetry": 0.0, "Vzz_axis": "along c (towards a neighbouring C)", "isotope": "27Al", "quadrupole_coupling_size_MHz": 17.1, "highest_NQR_line_MHz": 5.13}, "C1": {"Vzz_1e21_V_per_m2": -0.19, "asymmetry": 0.0}, "C2": {"Vzz_1e21_V_per_m2": -0.78, "asymmetry": 0.0}, "C3": {"Vzz_1e21_V_per_m2": 1.2, "asymmetry": 0.0}, "C4": {"Vzz_1e21_V_per_m2": 0.93, "asymmetry": 0.0}, "C5": {"Vzz_1e21_V_per_m2": -0.27, "asymmetry": 0.0}}}, "ground_state": {"method": "r²SCAN", "program": "dft", "energy_above_hull_meV_per_atom": 18, "magnetic_order": "none"}, "notes_on_the_results": {"notes": ["In 10²¹ V/m², Vzz comes out as +0.09 (asymmetry 0.00) at Zr. That isn't given as a value, since it changes much with the k-points.", "By Löwdin's projections, Al2's p orbital along the axis of Vzz holds 0.45 electrons, and the two across it 0.52 each on average; Al3's p orbital along the axis of Vzz holds 0.56 electrons, and the two across it 0.48 each on average; Al4's p orbital along the axis of Vzz holds 0.45 electrons, and the two across it 0.53 each on average. These counts move charge from anions to cations, so they compare only between sites with like neighbours, and to about 0.03 electron. In our tests an imbalance of under 0.2 electron followed the gradient poorly.", "At C1, C2, C3, C4 and C5, a coarser mesh of k-points may change the gradient by up to a quarter, or by 0.04 × 10²¹ V/m² where it is small."]}, "run_times": {"this_property": ["r²SCAN single point with electric field gradients, 2 runs (18 atoms): 7 s (450 k-points) and 8 s (1,083 k-points) on 16 vCPUs (AMD EPYC).", "r²SCAN single point (18 atoms, 450 k-points): 9 s on 16 vCPUs (AMD EPYC).", "Together these used 6.4 vCPU-minutes."]}}